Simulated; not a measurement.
{"formula": "Sc3Zr3MnAs2", "space_group": "P-62m", "property": "relaxed structure and formation energy", "method": {"name": "r²SCAN", "program": "dft", "known_error": "On magnetic metals in our tests, it missed measured formation enthalpies by 0.08 eV per atom and volumes by 2% on average. Its competing phases and elements may have used any of our builds. Put on one zero, their energies agreed within 0.13 meV per atom in nine of ten, but about one magnetic run in fifty ended in another state."}, "notes": ["A learned potential took the relaxation's first steps, and DFT finished it. No distortion of lower symmetry was looked for, except any that an order of spins or orbitals brings, so the crystal may be unstable against one.", "The hull is built from a list of measured and predicted phases of these elements, in the same method. Most of those were relaxed by a learned potential and then loosely by DFT, which in a few left the potential's cell as it was.", "In our tests the cohesive energies of 22 transition metals missed by 0.4 eV per atom on average, and a compound carries its elements' errors in proportion.", "The states at the Fermi level are averaged over about 0.1 eV.", "Our list of phases has no other structure of this formula, so none was compared.", "r²SCAN can give a metal moments that are too large, or that the real one lacks, and can choose the wrong order."], "structure": {"cell": {"a": 7.375, "c": 3.773}, "sites": [["Sc", "3f", 0.2513, 0, 0], ["Zr", "3g", 0.5935, 0, 0.5], ["Mn", "1b", 0, 0, 0.5], ["As", "2c", "1/3", "2/3", 0]], "relaxed_in": "r²SCAN", "before_relaxation": {"source": "a calculated one from the Open Quantum Materials Database", "space_group": "P-62m", "cell": {"a": 7.381, "c": 3.703}, "sites": [["Sc", "3f", 0.2466, 0, 0], ["Zr", "3g", 0.5938, 0, 0.5], ["Mn", "1b", 0, 0, 0.5], ["As", "2c", "1/3", "2/3", 0]]}}, "values": {"formation_energy_eV_per_atom": -0.7, "energy_above_hull_meV_per_atom": 74, "cohesive_energy_eV_per_atom": 4.94, "band_gap_eV": 0.0, "states_at_fermi_level_per_eV_per_atom": 0.62, "unenhanced_sommerfeld_coefficient_mJ_per_K2_per_mol_of_atoms": 1.46, "density_g_per_cm3": 5.73, "volume_Å3_per_atom": 19.75, "magnetic_order": "ferromagnetic", "kind_of_order_is_decided_in_this_method": true, "net_moment_μB_per_formula_unit": 1.34, "dimensions_of_bonding": 3, "is_polar": false, "nearest_neighbours_Å": {"Sc–Mn": 2.64, "Sc–As": 2.81, "Zr–As": 2.93}, "neighbours": {"Sc": "2 Mn at 2.64 Å, 2 As at 2.81 Å, 6 Zr (2 at 3.15 and 4 at 3.23 Å) and 2 Sc at 3.21 Å", "Zr": "4 As at 2.93 Å, 1 Mn at 3.00 Å, 6 Sc (2 at 3.15 and 4 at 3.23 Å) and 6 Zr (2 at 3.77 and 4 at 3.88 Å)", "Mn": "6 Sc at 2.64 Å and 3 Zr at 3.00 Å", "As": "3 Sc at 2.81 Å and 6 Zr at 2.93 Å"}, "shortest_distances_of_other_pairs_Å": {"Mn–Mn": 3.77}, "lowest_mixture_of_other_formulas": [{"formula": "Sc6MnAs2", "space_group": "P-62m", "share_of_atoms": 0.455, "formation_energy_eV_per_atom": -0.781, "structure_is_from": "OQMD"}, {"formula": "Zr3As", "space_group": "P4_2/n", "share_of_atoms": 0.404, "formation_energy_eV_per_atom": -0.834, "structure_is_from": "the Materials Project"}, {"formula": "ZrMn2", "space_group": "P6_3/mmc", "share_of_atoms": 0.091, "formation_energy_eV_per_atom": -0.171, "structure_is_from": "the Materials Project"}, {"formula": "Sc3As2", "space_group": "Pnma", "share_of_atoms": 0.051, "formation_energy_eV_per_atom": -1.324, "structure_is_from": "the Materials Project"}], "energy_above_that_mixture_meV_per_atom": 74}, "notes_on_the_results": {"notes": ["Through its 4 As, Zr shares edges with 6 Zr, and corners with 8 Zr (Zr–As–Zr 135°). That count leaves out Sc and Mn.", "The formation energy is relative to hcp Sc (ferromagnetic in r²SCAN, unlike the real metal; the moments lower that metal by about 40 meV per Sc atom), ω-Zr (lower in r²SCAN than its usual form), antiferromagnetic δ-Mn (lower in r²SCAN than its usual form) and black As (not its usual form)."]}, "run_times": {"relaxation_and_ground_state": ["The learned potential PET-OMat, first guess at the structure, which DFT may not use (9 atoms): 10 s on 4 vCPUs (Intel Xeon).", "r²SCAN single point, 7 runs (spin-polarised): from 16 s (9 atoms, 96 k-points) to 38 s (9 atoms, 624 k-points) on 4 vCPUs, summing to 3.1 min.", "r²SCAN single point, 6 runs (spin-polarised): from 16 s (18 atoms, 180 k-points, light settings) to 3.3 min (36 atoms, 156 k-points) on 16 vCPUs, summing to 8.8 min.", "r²SCAN relaxation, 3 runs (spin-polarised): from 13 s (9 atoms, 250 k-points, 6 steps) to 1.8 min (18 atoms, 5×5×5 k-mesh, 5 steps) on 16 vCPUs, summing to 3.2 min.", "r²SCAN single point with band energies (9 atoms, 624 k-points, bands at 128 k-points, spin-polarised): 19 s on 16 vCPUs (AMD EPYC).", "Together these used 3.5 vCPU-hours."]}}